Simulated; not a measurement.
{"material": "HfO2 with Si on 12.5% of the cation sites, with the dopants filling adjacent cation planes in turn, normal to the polar phase's c axis, stress-free", "series": ["HfO2 with 4 Si on cation sites, in a cell of 32 formula units, stress-free: the dopants' arrangement changes", "HfO2 with n Si on cation sites, in a cell of 32 formula units, with the dopants filling adjacent cation planes in turn, normal to the polar phase's c axis, stress-free: the number n changes", "HfO2 with 4 X on cation sites, in a cell of 32 formula units, with the dopants filling adjacent cation planes in turn, normal to the polar phase's c axis, stress-free: the element X changes"], "method": "Plane-wave PAW DFT in our DFT code, with static nuclei, in a neutral periodic cell of 32 formula units, Hf28Si4O64. Structures were searched with the learned potential PET-MAD, which also proposed the steps, and relaxed on r²SCAN+rVV10's forces at the k-point (¼, ¼, ¼). Values in r²SCAN, PBEsol and LDA are each relaxed again in that functional, on its own lattice, and HSE06's are single points on the r²SCAN+rVV10 structures. Energies, gaps and charges are taken on four k-points that include Γ, after a search for lower electronic states, which also tries spin in the main method, and in the others if the gap is narrow. A gap is between the last filled and the first empty level there, a defect's included. The smooth cutoff is centred at 570 eV, or 510 eV in HSE06. The cell's edges are free and its angles held, but for the monoclinic phase's own. The polar phase's long axis is a, its polar and spacer layers alternate along b, and its polar axis is c. Space groups are those of the pure oxides. Each phase was tested for a plateau by relaxing its atoms further, towards 0.001 eV/Å, and then its cell if they moved, and any fall of over 0.5 meV per formula unit was kept. Coordinations are Hoppe's effective ones, with their weighted bond lengths. The search for the tetragonal phase leans against forms in which Hf and Zr lose their eighth bond, and of two searches for a sevenfold phase, one that keeps it whole is preferred to one that half collapses. Two cells' levels are lined up by the mean electrostatic potential at their O atoms. There is no vibrational, surface or interface energy.", "known_errors": ["The checks against measurements give mean differences, for r²SCAN+rVV10 unless another method is named. Our marks were set beforehand. A value's is in brackets, and changes between compositions or stresses have to be within 50% of their size, with 80% going the right way.", "The polar phase's lattice constants, against measured ones of HfO2 with Ce, Y or Zr and of ZrO2: 0.6% off on 16 values (mark 1%). This met our marks.", "The HSE06 gap, against a film of Hf0.5Zr0.5O2: 6% too high on 1 value (mark 10%). This met our marks.", "The tetragonal phase's energy over the monoclinic's at 0 K, against the heats of that change in hot HfO2 and ZrO2: 28% too high on 2 values (mark 30%); the change is 98% off. This missed our marks.", "Whether the dopants with which one lab found a high remanent polarisation (Y, La, Sr, Ba, Nd, Sm and Er) favour polar over monoclinic HfO2, at 6.25%, more than those with a low one (Al, Ga, In, Mg, Co and Ni): 42 of 42 pairs go the right way. This met our marks. The order within either group wasn't tested.", "Which way HfO2's phases move with more Y, Sr, Ba, Mg or Ce, against experiment: 5 of 6 go the right way. This met our marks. The wrong one is Mg's.", "Other dopants weren't checked, nor the effects of vacancies or strain.", "VASP's r²SCAN+rVV10 differs by 6% on 23 energies (of 36 meV per formula unit on average).", "In undoped crystals, on 33 energies (of 47 meV per formula unit on average), the differences from the RPA are 6% for r²SCAN+rVV10, 33% for r²SCAN, 13% for PBEsol, 35% for LDA and 50% for HSE06.", "A doped cell's stress-free phases are searched twice, the second time harder. So a lower form may remain.", "Another quasi-random arrangement of the dopants changed 84 energies between phases by 24% on average, and 28 meV per formula unit at most."], "doubts": ["Some of these results are doubtful; see the notes after them."], "energy_over_the_antipolar_phase_meV_per_formula_unit": {"tetragonal (P4₂/nmc)": {"r²SCAN+rVV10": -135.3, "r²SCAN": -137.5, "PBEsol": -116.8, "LDA": -119.2, "HSE06": -140.1, "methods_agree_on_the_sign": "yes"}}, "lowest_of_these": {"r²SCAN+rVV10": "tetragonal", "r²SCAN": "tetragonal", "PBEsol": "tetragonal", "LDA": "tetragonal", "HSE06": "tetragonal"}, "phases": {"polar orthorhombic (Pca2₁)": {"search": "PET-MAD relaxed 27 starts, of which 0 kept this phase, and r²SCAN+rVV10 refined 2.", "not_found": "In r²SCAN+rVV10 it relaxed to a structure nearer to the tetragonal phase. It ended 0.31 Å rms from the pure tetragonal phase, with 0 atoms over 0.7 Å from its sites, and 6% of the way to the antipolar phase. That end lies at -135.3 meV per formula unit from the antipolar phase."}, "monoclinic (P2₁/c)": {"search": "PET-MAD relaxed 51 starts, of which 50 kept this phase, and r²SCAN+rVV10 refined 3.", "not_found": "In r²SCAN+rVV10 it relaxed to a structure nearer to the tetragonal phase. It ended 0.36 Å rms from the pure tetragonal phase, with 0 atoms over 0.7 Å from its sites, and 47% of the way to the monoclinic phase. That end lies at -103.3 meV per formula unit from the antipolar phase."}, "antipolar orthorhombic (Pbca)": {"search": "PET-MAD relaxed 67 starts, of which 55 kept this phase, and r²SCAN+rVV10 refined 4.", "r²SCAN+rVV10": {"a_b_c_A": [5.189, 5.004, 4.989], "volume_per_cation_site_A3": 32.39, "by_element": {"Si": {"coordination": 4.6, "bond_A": 1.725, "bader_charge_e": 3.3}, "Hf": {"coordination": 6.7, "bond_A": 2.129, "bader_charge_e": 2.73}, "O": {"coordination": 2.9, "bond_A": 2.036, "bader_charge_e": -1.4}}}, "r²SCAN": {"a_b_c_A": [5.2, 5.021, 5.004]}, "PBEsol": {"a_b_c_A": [5.189, 5.005, 4.989]}, "LDA": {"a_b_c_A": [5.147, 4.961, 4.945]}, "gap_eV": {"r²SCAN+rVV10": 4.47, "r²SCAN": 4.49, "PBEsol": 3.91, "LDA": 3.87, "HSE06": 5.64}}, "tetragonal (P4₂/nmc)": {"search": "PET-MAD relaxed 51 starts, of which 51 kept this phase, and r²SCAN+rVV10 refined 2.", "r²SCAN+rVV10": {"a_b_c_A": [5.214, 4.995, 4.993], "volume_per_cation_site_A3": 32.51, "by_element": {"Si": {"coordination": 4.0, "bond_A": 1.663, "bader_charge_e": 3.31}, "Hf": {"coordination": 6.5, "bond_A": 2.125, "bader_charge_e": 2.74}, "O": {"coordination": 2.7, "bond_A": 2.004, "bader_charge_e": -1.41}}, "rms_shift_from_the_pure_phase_A": 0.31, "share_of_Hf_and_Zr_with_eight_bonds_of_those_that_vacancies_allow": 0.5}, "r²SCAN": {"a_b_c_A": [5.238, 5.004, 5.005]}, "PBEsol": {"a_b_c_A": [5.209, 4.994, 4.996]}, "LDA": {"a_b_c_A": [5.149, 4.957, 4.953]}, "gap_eV": {"r²SCAN+rVV10": 5.09, "r²SCAN": 5.1, "PBEsol": 4.52, "LDA": 4.49, "HSE06": 6.28}}, "non-polar orthorhombic (Pbcn)": {"search": "PET-MAD relaxed 51 starts, of which 1 kept this phase, and r²SCAN+rVV10 refined 2.", "not_found": "In r²SCAN+rVV10 it relaxed to a structure nearer to the tetragonal phase. It ended 0.31 Å rms from the pure tetragonal phase, with 0 atoms over 0.7 Å from its sites, and 6% of the way to the antipolar phase. That end lies at -135.3 meV per formula unit from the antipolar phase."}}, "r²SCAN+rVV10_structure_of_the_polar_start's_end": {"cell_A": [[10.428, 0.0, 0.0], [0.0, 9.99, 0.0], [0.0, 0.0, 9.986]], "fractional_positions": {"Si": "0.0012 0.9998 0.0197; 0.4984 0.4998 0.0200; 0.7499 0.2497 0.0113; 0.7497 0.7497 0.0285", "Hf": "0.9843 0.9999 0.5197; 0.0097 0.2300 0.2791; 0.0073 0.2400 0.7919; 0.9906 0.5001 0.0199; 0.9807 0.4998 0.5198; 0.0072 0.7598 0.2479; 0.0099 0.7698 0.7602; 0.2801 0.0004 0.2746; 0.2801 0.9996 0.7651; 0.2498 0.2499 0.0394; 0.2496 0.2501 0.5362; 0.2197 0.4995 0.2748; 0.2197 0.5004 0.7651; 0.2498 0.7499 0.0002; 0.2499 0.7501 0.5035; 0.5092 0.0000 0.0199; 0.5189 0.9999 0.5200; 0.4896 0.2698 0.2795; 0.4926 0.2598 0.7918; 0.5151 0.5000 0.5200; 0.4924 0.7400 0.2479; 0.4900 0.7301 0.7608; 0.7523 0.9944 0.2591; 0.7523 0.0051 0.7804; 0.7497 0.2499 0.5060; 0.7475 0.5050 0.2592; 0.7475 0.4945 0.7806; 0.7495 0.7497 0.5336", "O": "0.1698 0.1377 0.1861; 0.1057 0.1254 0.4297; 0.1611 0.1365 0.6868; 0.0876 0.1183 0.9450; 0.0838 0.3733 0.1497; 0.1396 0.3709 0.4073; 0.0848 0.3752 0.6521; 0.1498 0.3688 0.9058; 0.1497 0.6310 0.1340; 0.0847 0.6247 0.3877; 0.1400 0.6292 0.6325; 0.0840 0.6266 0.8901; 0.0875 0.8813 0.0945; 0.1608 0.8638 0.3530; 0.1060 0.8748 0.6101; 0.1699 0.8622 0.8537; 0.4157 0.1264 0.1497; 0.3596 0.1294 0.4072; 0.4149 0.1248 0.6521; 0.3501 0.1311 0.9058; 0.3297 0.3621 0.1859; 0.3934 0.3751 0.4294; 0.3390 0.3639 0.6866; 0.4122 0.3813 0.9450; 0.4121 0.6182 0.0948; 0.3387 0.6364 0.3530; 0.3937 0.6254 0.6103; 0.3299 0.6377 0.8538; 0.3499 0.8687 0.1341; 0.4149 0.8752 0.3877; 0.3599 0.8710 0.6325; 0.4157 0.8734 0.8901; 0.6733 0.1432 0.1096; 0.6058 0.1270 0.3723; 0.6696 0.1100 0.6215; 0.5900 0.0932 0.8624; 0.5725 0.4228 0.1477; 0.6419 0.3767 0.3890; 0.5939 0.3723 0.6573; 0.6629 0.3386 0.9046; 0.6629 0.6611 0.1355; 0.5936 0.6280 0.3830; 0.6421 0.6231 0.6512; 0.5725 0.5768 0.8924; 0.5899 0.9065 0.1772; 0.6695 0.8901 0.4183; 0.6059 0.8730 0.6676; 0.6732 0.8559 0.9298; 0.9272 0.0768 0.1475; 0.8574 0.1232 0.3888; 0.9060 0.1273 0.6574; 0.8369 0.1611 0.9045; 0.8262 0.3561 0.1100; 0.8936 0.3730 0.3722; 0.8304 0.3896 0.6217; 0.9099 0.4065 0.8627; 0.9098 0.5932 0.1774; 0.8300 0.6098 0.4183; 0.8938 0.6268 0.6676; 0.8263 0.6432 0.9302; 0.8368 0.8385 0.1350; 0.9057 0.8723 0.3821; 0.8576 0.8764 0.6506; 0.9272 0.9228 0.8920"}}, "notes_on_the_results": {"doubts": ["The cell that is listed as tetragonal is so only on average. It has distorted with the cell's own period, and only 50% of the Hf and Zr that could have eight bonds keep them. An undistorted tetragonal phase would lie higher."]}, "run_times": ["one phase's search with PET-MAD, and its r²SCAN+rVV10 relaxations in our DFT code, 10 runs (96 atoms): 271 to 1,197 s each on 8 vCPUs (AMD EPYC, Intel Xeon).", "tighter r²SCAN+rVV10 relaxations of the phases in our DFT code, 2 runs (96 atoms): 99 to 169 s each on 8 vCPUs (Intel Xeon).", "r²SCAN+rVV10 single points in our DFT code, with a search for lower electronic states and Bader charges (96 atoms): 1,602 s on 8 vCPUs (Intel Xeon).", "the phases, bands and saddle relaxed again in r²SCAN, in our DFT code, with steps from PET-MAD (96 atoms): 313 s on 8 vCPUs (Intel Xeon).", "tighter r²SCAN relaxations of the phases in our DFT code (96 atoms): 321 s on 8 vCPUs (Intel Xeon).", "r²SCAN single points in our DFT code, with a search for lower electronic states (96 atoms): 199 s on 8 vCPUs (Intel Xeon).", "the phases, bands and saddle relaxed again in PBEsol, in our DFT code, with steps from PET-MAD (96 atoms): 74 s on 8 vCPUs (AMD EPYC).", "tighter PBEsol relaxations of the phases in our DFT code (96 atoms): 111 s on 8 vCPUs (Intel Xeon).", "PBEsol single points in our DFT code, with a search for lower electronic states (96 atoms): 48 s on 8 vCPUs (Intel Xeon).", "the phases, bands and saddle relaxed again in LDA, in our DFT code, with steps from PET-MAD (96 atoms): 358 s on 8 vCPUs (Intel Xeon).", "tighter LDA relaxations of the phases in our DFT code (96 atoms): 264 s on 8 vCPUs (Intel Xeon).", "LDA single points in our DFT code, with a search for lower electronic states (96 atoms): 69 s on 8 vCPUs (Intel Xeon).", "HSE06 single points in our DFT code, with a search for lower electronic states (96 atoms): 602 s on 16 vCPUs (AMD EPYC)."]}